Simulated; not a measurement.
{"fragment": "SiH2I2", "formula": "SiH2I2", "covered_by": "I*, 6 in the cell, or 5.7 a nm²", "face": "δ-Ni₂Si(100)", "about": "Part of a network of reactions for the thermal atomic layer deposition of Ni2Si on itself. The slab was cut from the crystal at rev-vdW-DF2's lattice (a = 5.016, b = 3.715, c = 7.040 Å), and is 6.9 Å thick, with its lowest 44% of atoms held and Ni outermost. In rev-vdW-DF2 it had the lowest surface energy, by only 1 to 3%, of 57 endings of 9 low-index faces that aren't polar, each in its smallest cell, at chemical potentials midway between those of the film's equilibria with its two neighbouring solids. In rev-vdW-DF2's tests of this slab with Cl, CO and an adatom, a finer k-mesh than the energies' moved an energy of adsorption by up to 0.007 eV (0.5%), a wider cell (where the site was the same) by 0.009 eV (0.7%), and more held layers by 0.07 eV (5.0%), where the percentages are of those energies' mean size. The film is taken to be this form of the crystal, though it may grow in another, or be amorphous.", "method": "Plane-wave PAW DFT in our DFT code. rev-vdW-DF2 made the structures and vibrations, from starts that learned potentials proposed, and r²SCAN+rVV10, optB88-vdW and RPBE are single points on those structures. optB88-vdW is close kin to rev-vdW-DF2, so their agreement shows little. RPBE has no dispersion, so it binds large fragments too weakly, to the slab and to each other. A star marks what is adsorbed. Energies are electronic, with no zero-point energy unless they say so. PET-MAD ran with D3 dispersion. The slab is Ni48Si24, with its lowest 32 atoms held, in a cell of 1.05 nm² by 27.5 Å, with a dipole correction. Its k-mesh is 2×2 shifted for structures and 3×3 for energies, which are extrapolated from a Gaussian smearing of 0.2 eV. Each energy had a search for lower electronic states. rev-vdW-DF2's also tested for a magnet, and the other methods have spin only where it found one. In a bond or a structure the slab's atoms are marked (s) and the layer's (l), and z is from the slab's highest atom under the layer alone. Atoms count as bonded within 1.22 times the sum of their covalent radii plus 0.1 Å, and hollows of different stacking aren't told apart. Wavenumbers are with the slab held still, so by the reduced mass the stretch of a bond to one of its atoms is too low, by up to about half where that atom is much the lighter. The layer is held still too, so the stretch of a heavy atom's bond to one of its light atoms can be several times too low. The layer's copies are spectators, and whatever the equation names is added to them. Every structure has that same count, which stay whole on the slab but are arranged anew, and its energy is taken against the layer alone, as its own search arranged it, which needn't be the lowest way. What is added can squeeze the spectators into the rest of a small cell, which can cost more than on a wide face at this coverage. Only a metal atom that is added, bare or in a complex, may bond to spectators, and not if one of its ligands is their like. Any other bond to one counts as another species, and so as another step. Whether such a layer would form, or last at a process's temperature, isn't tested here.", "the_layer_alone_in_rev-vdW-DF2": {"copies_by_their_bonds": {"I to 1 Ni and 1 Si": 4, "I to 2 Ni": 2}}, "known_errors": ["Against 9 binding energies of H, O and small molecules on Ru, Rh and Ir, derived from measurements, the mean absolute error was 0.33 eV (29% of the mean size) in rev-vdW-DF2, 0.49 (43%) in r²SCAN+rVV10, 0.33 (29%) in optB88-vdW and 0.29 (25%) in RPBE. In rev-vdW-DF2, all of them were too strong. RPBE's error is mostly that of NH₃ and two alkanes, which it binds too weakly or not at all. In rev-vdW-DF2, 7 differences between them of over 0.2 eV (0.61 on average) were 25% off, and 100% had the right sign. So rev-vdW-DF2 missed our pass mark (0.2 eV and 25%, with differences under 50% off and 85% right in sign). Trends between faces are barely tested. No measured case had a halogen, a precursor or a large ligand, or was on Mo or a compound.", "That check is of clean faces. Among spectators only two values were checked, water's binding among O on Ru and CO's barrier to burning among O on Rh (with 0.44 of a layer, against the measured 0.5), and the mean absolute error was 0.18 eV (20% of the mean size) in rev-vdW-DF2, 0.33 (37%) in r²SCAN+rVV10, 0.18 (21%) in optB88-vdW and 0.27 (30%) in RPBE. These are too few for a pass.", "A lower arrangement may exist. A fragment that is no step's reactant has seldom had such a start.", "Of 161 random states and tops on covered faces, a search twice as long from another seed found one lower by over 0.1 eV for 29 (18%), by 1.12 eV at most, and only a higher one for 25. It found one for 1 of the 2 that had none.", "In 14 random cases with no spin in the narrower cells, VASP's r²SCAN+rVV10 gave the saddles' heights over their two ends within 0.008 eV of this program's on average (1.0% of their mean size), and 0.04 eV at worst."], "search": "The learned potential PET-MAD relaxed 56 starts, and then 48 changes to the lowest. The starts brought the free molecule down onto the layer or into a hole in it, or took its poses from the clean face, so a lower form may lie behind a barrier. Some were set aside, as two spectators came within bonding distance (6 starts); it broke up (2 starts); a spectator rose out of contact with the slab (1 start). Another learned potential relaxed the lowest again. DFT relaxed 6 of the proposed structures.", "reaction": "SiH2I2(g) → SiH2I2*", "its_energy_eV": {"covered": {"rev-vdW-DF2": -1.13, "r²SCAN+rVV10": -1.14, "optB88-vdW": -1.06, "RPBE": 0.86, "range": "2.00 eV, 191% of their mean size (0.08 eV without RPBE)", "signs": "differ, but only by RPBE's"}, "clean": {"rev-vdW-DF2": -2.64, "r²SCAN+rVV10": -2.85, "optB88-vdW": -2.52, "RPBE": -1.35}}, "rise_from_the_clean_face_eV": {"rev-vdW-DF2": 1.51, "r²SCAN+rVV10": 1.71, "optB88-vdW": 1.46, "RPBE": 2.21, "range": "0.75 eV, 44% of their mean size (0.25 eV without RPBE)", "signs": "agree"}, "entrance": "PET-MAD pressed the molecule through the layer onto the slab and lifted it off in several ways, and DFT relaxed only the highest point of the lowest one or two, with the height of its centre held and springs that keep its bonds from stretching far, which can raise it. A point whose layer then moved by over 0.8 Å is passed over, so the easiest way in may be lower. It lay 4.4 Å from the slab, and at -0.38 eV against the free molecule in rev-vdW-DF2. So no clear barrier over the gas was seen, but the potential may hide one further in. The layer moved by up to 0.3 Å in that relaxation, so a point further in may lie higher.", "in_rev-vdW-DF2": {"bonded": "Si to 1 Ni; H to 1 Ni; I to 1 Ni", "bonded_on_the_clean_face": "I to 1 Ni; Si to 2 Ni; H to 1 Ni; I to 2 Ni", "bonds_to_the_slab_Å": {"Si2–Ni(s)": [2.27], "H3–Ni(s)": [1.53], "I5–Ni(s)": [2.58]}, "own_bonds_Å": {"I1–Si2": 2.52, "Si2–H3": 1.8, "Si2–H4": 1.48, "Si2–I5": 2.65}, "bader_charge_e": 0.05, "bader_charges_e": {"I1": -0.44, "Si2": 1.6, "H3": -0.25, "H4": -0.63, "I5": -0.24}, "work_function_eV": {"the_layer_alone": 5.16, "with_it": 5.15}, "wavenumbers_cm-1": "44 50 59 68 86 105 198 252 321 333 625 750 817 1628 2187", "to_the_nearest_spectators_Å": ["H3–I(l) 2.87", "Si2–I(l) 3.72", "I1–I(l) 3.75"], "structure_Å": "I1 0.00 0.00 3.96; Si2 -0.56 -1.48 1.99; H3 -1.52 -0.27 1.07; H4 -1.58 -2.28 2.71; I5 1.51 -3.13 2.09; Ni(s) -1.00 -0.99 -0.18; Ni(s) 1.64 -3.56 -0.45; I(l) -3.46 1.62 2.01; I(l) -2.10 -4.85 1.64; I(l) 2.96 0.49 1.71"}, "doubts": ["Some of these results are doubtful; see the notes after them."], "notes_on_the_results": {"doubts": ["In rev-vdW-DF2 2 of 6 starts of SiH2I2* didn't stay as they were. The lowest of those became SiHI2* + H*, 0.34 eV above the given state, which may be short-lived.", "In rev-vdW-DF2 2 of 5 starts of SiH2I2* on the clean face didn't stay as they were. The lowest of those became SiHI2* + H*, 0.02 eV below the given state, which may be short-lived.", "On PET-MAD 56 of 112 starts of SiH2I2* on the clean face broke up, so it may split as it lands. Its state is only the lowest that stayed whole."]}, "run_times": ["a search for a fragment's layers with the learned potential PET-MAD (82 atoms): 1,012 s on 16 vCPUs (AMD EPYC).", "anneals by molecular dynamics, and relaxations with a learned potential, and not DFT (78 atoms): 115 s on one shared H100.", "relaxations with a learned potential, and not DFT, 2 runs (78 to 83 atoms): 1 to 3 s each on one shared H100.", "rev-vdW-DF2 relaxation of a slab in our DFT code, 11 runs (78 to 83 atoms): 66 to 273 s each on 16 vCPUs (AMD EPYC, Intel Xeon).", "rev-vdW-DF2 single point on a slab in our DFT code, with a search for lower electronic states, 5 runs (78 to 83 atoms): 24 to 735 s each on 16 vCPUs (AMD EPYC, Intel Xeon).", "a search for a fragment's poses with the learned potential PET-MAD (77 atoms): 854 s on 16 vCPUs (Intel Xeon).", "a search for a fragment's poses among spectators with the learned potential PET-MAD (83 atoms): 613 s on 16 vCPUs (AMD EPYC).", "r²SCAN+rVV10 single point on a slab in our DFT code, with a search for lower electronic states, 3 runs (78 to 83 atoms): 207 to 351 s each on 16 vCPUs (Intel Xeon).", "optB88-vdW single point on a slab in our DFT code, with a search for lower electronic states, 3 runs (78 to 83 atoms): 40 to 68 s each on 16 vCPUs (AMD EPYC).", "RPBE single point on a slab in our DFT code, with a search for lower electronic states, 3 runs (78 to 83 atoms): 34 to 89 s each on 16 vCPUs (AMD EPYC, Intel Xeon).", "rev-vdW-DF2 force constants of an adsorbate by finite differences in our DFT code (83 atoms): 573 s on 16 vCPUs (Intel Xeon).", "rev-vdW-DF2 relaxation with a molecule's height held in our DFT code, with the learned potential PET-MAD choosing the steps, 2 runs (83 atoms): 80 to 94 s each on 16 vCPUs (AMD EPYC)."]}